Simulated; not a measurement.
{"formula": "AuSiTe", "space_group": "C2/m", "property": "one free layer's structure and bands, and the energy to peel it off the crystal", "method": {"name": "r²SCAN+rVV10", "program": "dft", "known_error": "In our tests its exfoliation energies lay within the wide scatter of measurements for three crystals and 35% under the one measurement for a fourth, and of gapless layers only graphene has been compared, whose work function it put 0.3 eV too low."}, "notes": ["The layer's values leave out spin–orbit coupling.", "The shortest contact between the crystal's layers is Te–Te.", "The layer was relaxed with about 14 Å of vacuum between its images, keeping its symmetry, and wasn't tested for distortions or unstable vibrations. Its cell is converged to about 0.3% by its stress, with any steps made between relaxations in fixed cells.", "The space group and the ground state are the bulk crystal's, as are the sizes of the errors in the later notes, though their warnings about the method hold for the layer too."], "caution": "Some of these results are doubtful; see the notes after them.", "structure": {"free_layer": {"layer_group_in_its_standard_setting": "c2/m11", "cell": {"a": 3.205, "b": 5.88, "gamma": 105.81}, "columns": ["element", "x", "y", "height_Å"], "atoms": [["Au", 0.21, 0.42, -1.278], ["Au", 0.79, 0.58, 1.278], ["Si", 0.5579, 0.1159, -0.964], ["Si", 0.4421, 0.8841, 0.964], ["Te", 0.4069, 0.8137, -2.845], ["Te", 0.5931, 0.1863, 2.845]], "relaxed_in": "r²SCAN+rVV10"}, "bulk_crystal": {"cell": {"a": 11.581, "b": 3.179, "c": 9.44, "beta": 123.65}, "sites": [["Au", "4i", 0.2193, 0, 0.3363], ["Si", "4i", 0.1121, 0, 0.6222], ["Te", "4i", 0.0643, 0, 0.8568]], "relaxed_in": "r²SCAN+rVV10", "starting_structure": "a calculated one from the Alexandria database"}}, "values": {"exfoliation_energy_meV_per_Å2": 25.2, "exfoliation_energy_meV_per_atom": 77, "exfoliation_energy_from_a_better_stacking_meV_per_Å2": 25.5, "layer_band_gap_eV": 0.0, "layer_states_at_fermi_level_per_eV_per_atom": 0.32, "layer_work_function_eV": 4.38, "layer_magnetic_order": "none", "layer_thickness_between_outermost_nuclei_Å": 5.69, "layer_strain_when_freed_percent": {"least": -2.3, "greatest": 0.8}, "layer_spacing_in_the_crystal_Å": 7.86, "shortest_contact_between_layers_Å": 3.74}, "ground_state": {"method": "r²SCAN+rVV10", "program": "dft", "energy_above_hull_meV_per_atom": 64, "magnetic_order": "none"}, "notes_on_the_results": {"notes": ["By an estimate from runs of rigid layers, the crystal would gain 0.3 meV/Å² by sliding its layers to another stacking."]}, "run_times": {"this_property": ["r²SCAN+rVV10 single point, 7 runs (6 atoms): from 23 s to 31 s (both of those: 1,377 k-points) on 16 vCPUs (AMD EPYC), summing to 3.2 min.", "r²SCAN+rVV10 single point, 2 runs (6 atoms, cell with vacuum): 37 s (153 k-points) and 38 s (170 k-points) on 4 vCPUs (AMD EPYC).", "r²SCAN+rVV10 relaxation in a fixed cell, 6 runs (6 atoms, 153 k-points, cell with vacuum): from 15 s (4 steps) to 19 s (6 steps) on 16 vCPUs (AMD EPYC), summing to 1.7 min.", "r²SCAN+rVV10 single point with band energies (6 atoms, 170 k-points, bands at 186 k-points, cell with vacuum): 19 s on 16 vCPUs (AMD EPYC).", "Together these used 88 vCPU-minutes."]}}